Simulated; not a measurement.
{"formula": "Cs2KGaSb2", "space_group": "Ibam", "property": "Mössbauer parameters", "of": {"nucleus": "121Sb"}, "method": {"name": "r²SCAN+rVV10", "program": "dft", "known_error": "In our tests its isomer shifts missed 16 measured ones by 0.5 mm/s on average, and its quadrupole couplings missed 83 measured ones of various elements, three of them Sb's, by 10% in the median."}, "notes": ["The parameters are for atoms at rest. Velocities are for the γ ray of 37.13 keV. The coupling is eQVzz, for the ground level's tabulated quadrupole moment Q of −543 mb (Stone, IAEA, INDC(NDS)-0833, 2021).", "The isomer shift is against InSb, from the density at the nucleus by a straight line that is fitted to the measured shifts of 16 sites. In our tests that line put InSb itself at +0.47 mm/s, and not at zero. How well it ranks similar crystals hasn't been tested.", "Spin–orbit coupling is left out, which can move the gradients at and beside Sb. In our tests it moved some heavy elements' by next to nothing, and Bi's in Bi₂Se₃ by over half.", "The remaining notes are on the crystal's structure and ground state.", "Without spin–orbit coupling, a narrow gap in r²SCAN+rVV10 of a compound of Sb, Te, Hg or Tl can be too wide as well as too narrow."], "values": {"sites": {"Sb": {"isomer_shift_mm_per_s": 0.54, "quadrupole_coupling_mm_per_s": 11.53, "Vzz_1e21_V_per_m2": -26.3, "asymmetry": 0.35, "Vzz_axis": "at 90° to its shortest bond (to Ga)"}}}, "structure": {"cell": {"a": 8.013, "b": 16.311, "c": 7.358}, "sites": [["Cs", "8j", 0.2473, 0.3305, 0], ["K", "4a", 0, 0, 0.25], ["Ga", "4b", 0.5, 0, 0.25], ["Sb", "8j", 0.1836, 0.5883, 0]], "relaxed_in": "r²SCAN+rVV10", "starting_structure": "a calculated one from the Open Quantum Materials Database"}, "ground_state": {"method": "r²SCAN+rVV10", "program": "dft", "energy_above_hull_meV_per_atom": 1, "magnetic_order": "none"}, "notes_on_the_results": {"notes": ["By Löwdin's projections, Sb's valence shell holds 1.57 s and 3.86 p electrons, of which the p orbital along the axis of Vzz holds 1.52 electrons, and the two across it 1.17 each on average. These counts move charge from anions to cations, so they compare only between sites with like neighbours, and to about 0.03 electron. In our tests such counts followed large changes of a gradient, but not always those of about 10%. In a few test crystals an s electron was worth about −19 mm/s of shift, and a p electron +1."]}, "run_times": {"this_property": ["r²SCAN+rVV10 single point with electric field gradients (12 atoms, 75 k-points): 43 s on 4 vCPUs (Intel Xeon).", "r²SCAN+rVV10 single point (12 atoms, 75 k-points): 53 s on 4 vCPUs (Intel Xeon).", "Together these used 6.4 vCPU-minutes."]}}